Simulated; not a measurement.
{"conductor": "RhSi (MnP type)", "space_group": "Pnma", "grain_boundary": "asymmetric 67° boundary (1 -2 0)/(-1 -4 2)", "series": ["Asymmetric high-angle grain boundaries in RhSi (MnP type)"], "method_of_the_energies": "Plane-wave PAW DFT in our DFT code, at 0 K, without vibrations or spin–orbit coupling. The periodic cell has 316 atoms, and two boundaries about 15 Å apart, which an inversion makes alike. r²SCAN relaxed its atoms (to 0.015 eV/Å, on a coarser mesh, and without the program's test for saddles) and its third vector. The energies are single points on a mesh of 14 k-points in the whole zone, in a single layer along the normal, with a Gaussian smearing of 0.15 eV extrapolated to none, and with the search for lower electronic states on. Those in PBEsol and RPBE are on r²SCAN's structures, scaled evenly to each method's own bulk volume. The plane waves fade out smoothly around 450 eV in r²SCAN, 450 eV in PBEsol and 450 eV in RPBE. The boundary's energy is the excess over the perfect crystal, strained as each grain is, on the same k-points in the plane, so that much of their error cancels.", "method_of_the_resistance": "Landauer transmission at zero bias between two semi-infinite perfect crystals, from plane-wave PAW DFT in our DFT code, in r²SCAN, PBEsol and LAK (the meta-GGA of Lebeda, Aschebrock and Kümmel), all on one structure. The junction's potential comes from a slab of 484 atoms, with about 15 Å or more of each crystal, k-points that span 38 Å or more, a Gaussian smearing of 0.1 eV and no search for lower electronic states. Each crystal's potential comes from a bulk run of its own. The plane waves fade out smoothly around 450 eV in r²SCAN, 360 eV in PBEsol and 570 eV in LAK. The conductance per area, G, is averaged over the electrons' energies at 300 K, with the atoms at rest, and is summed over 42 inequivalent k-points in r²SCAN, on a fixed mesh of 10×8. With G₁ and G₂ the perfect crystals' ballistic conductances, the specific resistance is 1/G − (1/G₁ + 1/G₂)/2, a formula that takes the arriving electrons' directions to be randomised. 1 fΩ m² is 10⁻¹⁵ Ω m². The junction is one boundary of the periodic cell, cut midway to the next on each side, and not relaxed again. The program's second, refined self-consistent run was left out.", "structure_found_by": "Learned potentials only proposed the structures. 4 independent searches, and one more from their best, made 6,469 trials on the learned PET-MAD-XS, many with annealing, that varied the grains' slide and the boundary's number of atoms, and exchanged unlike atoms, at the crystal's own composition. The learned PET-MAD ranked the best, and another learned potential annealed the lowest again. r²SCAN relaxed 17 candidates, and this is the lowest that ended soundly, as the relaxation's mesh ranked them. No larger repeat was tried, and the search kept the boundary to a layer about 10 Å thick.", "tests": "These tests began from our usual meshes, which have a single layer of k-points along the normal. We tested one randomly drawn high-angle boundary in each of nine conductors, in r²SCAN. Grains about 1.7 times as thick changed the energy by at most 3%. Outside MoSi2, they changed the resistance by 4% in Cu and by under 2% in the rest. In six, 18 Å of each crystal in place of 11, and a finer sum over k-points, each changed the resistance by under 1%. MoSi2's changed by 7% with a longer slab and by 2% with a finer sum. Searches twice as long, from other seeds, changed the energy by at most 1.9% for eight boundaries in elemental metals and eight in compounds, but two of their resistances by 5 and 9%. For one boundary each in CoAl, RhAl, IrAl, NiSi and NiSi2, 22 Å of each crystal in place of 15 changed the resistance by at most 0.4%, though a crystal's potential had strayed by up to 0.5 eV. On 15 ordered grain boundaries in 11 conductors, 25 Å of each crystal in the slab changed the resistance by at most 0.5%. As a second code, SIESTA with TBtrans repeated 21 of our smaller general boundaries and faults in PBEsol, on the same structures and by the same formula. Of those, 9 had guests, and all were drawn at random. Our DFT code's whole resistance differed from SIESTA's by a median 0.9%, and by at most 19%.", "lab_check": "We found no usable measurement of the resistance of a boundary or fault in such a compound. On elemental metals' clean boundaries this method missed its lab check, as in earlier studies, since real polycrystals resisted up to several times as much. These energies haven't been compared with measurements.", "geometry": {"chosen": "At random, from the boundaries with unlike planes on the two sides that fit a small periodic cell, are turned by over 15° and lie over 10° from a symmetric one. It stands for a general boundary, but isn't a draw from a real film's.", "lower grain": {"plane": "(1 -2 0)", "along_x": "[0 0 -1]"}, "upper grain": {"plane": "(-1 -4 2)", "along_x": "[-2 0 -1]"}, "disorientation_deg": 67, "that_smallest_equivalent_rotation's_axis_from_the_boundary's_normal_deg": 25, "largest_strain_of_either_grain_in_the_plane_percent": 0.16, "r²SCAN_lattice_constants_A": [5.544, 3.09, 6.379]}, "energy_J_m2": {"r²SCAN": 0.97, "PBEsol": 1.01, "RPBE": 0.88}, "resistance": {"r²SCAN": {"specific_resistance_fOhm_m2": 4.78, "conductance_per_fOhm_m2": 0.1325, "perfect_crystal's_ballistic_conductance_per_fOhm_m2": {"lower grain": 0.356, "upper grain": 0.367}, "percent_of_channels_reflected": {"lower grain": 62.8, "upper grain": 63.9}, "percent_that_must_reflect_for_want_of_a_channel_at_the_same_wavevector_of_this_cell": {"lower grain": 15.0, "upper grain": 18.0}, "change_in_the_resistance_on_every_other_k_point_percent": -0.7}, "PBEsol": {"specific_resistance_fOhm_m2": 4.68, "conductance_per_fOhm_m2": 0.1344, "perfect_crystal's_ballistic_conductance_per_fOhm_m2": {"lower grain": 0.357, "upper grain": 0.368}, "percent_of_channels_reflected": {"lower grain": 62.3, "upper grain": 63.4}, "percent_that_must_reflect_for_want_of_a_channel_at_the_same_wavevector_of_this_cell": {"lower grain": 15.0, "upper grain": 17.0}, "change_in_the_resistance_on_every_other_k_point_percent": -1.5}, "LAK": {"specific_resistance_fOhm_m2": 5.28, "conductance_per_fOhm_m2": 0.1224, "perfect_crystal's_ballistic_conductance_per_fOhm_m2": {"lower grain": 0.34, "upper grain": 0.351}, "percent_of_channels_reflected": {"lower grain": 64.0, "upper grain": 65.2}, "percent_that_must_reflect_for_want_of_a_channel_at_the_same_wavevector_of_this_cell": {"lower grain": 17.0, "upper grain": 20.0}, "change_in_the_resistance_on_every_other_k_point_percent": 2.3}}, "its_range_across_methods_as_percent_of_their_mean": 12.2, "resistivity_that_one_such_boundary_across_a_line_every_10_nm_would_add_uOhm_cm": {"r²SCAN": 47.8, "PBEsol": 46.8, "LAK": 52.8}, "resistance_over_that_of_a_wall_that_scatters_every_electron_at_random": {"r²SCAN": 1.7, "PBEsol": 1.7, "LAK": 1.8}, "copper_by_the_same_methods": {"of": "the mean of six asymmetric high-angle grain boundaries", "specific_resistance_fOhm_m2": {"r²SCAN": 0.185, "PBEsol": 0.184, "LAK": 0.19}, "this_one's_over_that": {"r²SCAN": 26, "PBEsol": 25, "LAK": 28}}, "another_form_of_this_boundary": {"about": "In r²SCAN, the highest form on which one of the searches ended, as the relaxation's mesh ranked them.", "energy_J_m2": 1.07, "specific_resistance_fOhm_m2": 5.44}, "the_boundary": {"about": "In r²SCAN, against the perfect crystal with as many atoms. An atom is disturbed if its dozen or so nearest neighbours lie, as a root mean square, over 0.24 Å from their places on either side, where one of the wrong element counts as missing.", "repeat's_area_A2": 146.9, "excess_volume_A3_per_A2": 0.22, "disturbed_atoms_per_nm2": 39.5, "thickness_of_their_layer_A": 6.1, "change_in_pairs_within_2.75_A_per_nm2": {"Si–Si": -5.4, "Si–Rh": -8.2, "Rh–Rh": 0.0}, "shortest_distances_A": {"Si–Si": {"here": 2.31, "in_the_bulk": 2.66}, "Si–Rh": {"here": 2.29, "in_the_bulk": 2.41}, "Rh–Rh": {"here": 2.78, "in_the_bulk": 2.84}}, "roomiest_hole's_distance_to_its_atoms_A": {"here": 2.29, "in_the_bulk": 2.03}}, "structure": {"repeat_in_the_plane_A": [[12.7749, 0.0, 0.0], [6.3697, 11.4965, 0.0]], "lower_crystal": {"fills_the_heights_below_A": -0.138, "vectors_A": [[-6.3874, 0.0, 0.0], [0.0177, -11.4965, 0.0], [-0.0082, 5.335, 1.4877]], "atoms_A": [["Si", 6.749, 0.774, 1.017], ["Si", 12.413, -0.774, -1.017], ["Si", 9.222, -1.893, 0.273], ["Si", 9.941, 1.893, -0.273], ["Rh", 10.876, -0.196, 0.747], ["Rh", 8.286, 0.196, -0.747], ["Rh", 11.485, -2.863, 0.003], ["Rh", 7.677, 2.863, -0.003]]}, "atoms_between_A": [["Rh", 14.077, 2.868, -0.031], ["Rh", 11.469, 8.639, -0.005], ["Rh", 7.675, 2.857, 0.005], ["Rh", 5.067, 8.628, 0.031], ["Si", 9.203, 9.622, 0.28], ["Si", 15.579, 9.595, 0.3], ["Si", 5.998, 4.545, 0.45], ["Si", 12.424, 4.553, 0.459], ["Rh", 10.861, 11.302, 0.736], ["Rh", 8.271, 5.533, 0.738], ["Rh", 14.674, 5.535, 0.74], ["Rh", 17.245, 11.286, 0.764], ["Si", 13.149, 0.766, 1.013], ["Si", 6.758, 0.76, 1.025], ["Si", 9.927, 7.233, 1.199], ["Si", 16.326, 7.229, 1.241], ["Rh", 11.482, 2.46, 1.468], ["Rh", 5.094, 2.46, 1.468], ["Rh", 7.661, 8.213, 1.481], ["Rh", 14.058, 8.195, 1.549], ["Si", 2.819, 3.419, 1.749], ["Si", 9.222, 3.426, 1.752], ["Si", 12.378, 9.9, 1.974], ["Si", 5.996, 9.905, 2.011], ["Rh", 10.881, 5.138, 2.198], ["Rh", 4.473, 5.124, 2.243], ["Rh", 8.276, 10.869, 2.249], ["Rh", 14.666, 10.859, 2.278], ["Si", 6.716, 6.126, 2.465], ["Si", 13.136, 6.108, 2.505], ["Si", 9.956, 1.043, 2.71], ["Si", 3.569, 1.059, 2.71], ["Rh", 11.463, 7.8, 2.965], ["Rh", 1.304, 2.019, 2.997], ["Rh", 7.681, 2.022, 3.0], ["Rh", 5.077, 7.81, 3.02], ["Si", 9.218, 8.794, 3.222], ["Si", 15.627, 8.796, 3.276], ["Si", 12.434, 3.721, 3.402], ["Si", 6.016, 3.707, 3.412], ["Rh", 8.284, 4.723, 3.628], ["Rh", 14.663, 4.702, 3.701], ["Rh", 10.865, 10.46, 3.778], ["Rh", 17.291, 10.479, 3.828], ["Si", 13.103, 11.458, 3.998], ["Si", 6.742, 11.432, 4.037], ["Si", 9.926, 6.411, 4.187], ["Si", 3.553, 6.387, 4.196], ["Rh", 7.658, 7.397, 4.406], ["Rh", 11.485, 1.645, 4.455], ["Rh", 14.079, 7.369, 4.49], ["Rh", 5.048, 1.602, 4.532], ["Si", 9.248, 2.558, 4.748], ["Si", 2.82, 2.584, 4.753], ["Si", 12.361, 8.995, 4.91], ["Si", 6.035, 9.092, 5.081], ["Rh", 10.863, 4.334, 5.096], ["Rh", 14.69, 10.055, 5.164], ["Rh", 4.479, 4.285, 5.185], ["Rh", 8.308, 10.026, 5.229], ["Si", 6.735, 5.376, 5.342], ["Si", 13.105, 5.295, 5.492], ["Si", 3.569, 0.225, 5.87], ["Rh", 5.106, 7.017, 5.882], ["Rh", 7.662, 1.16, 5.934], ["Si", 10.02, 0.276, 5.953], ["Rh", 1.327, 1.181, 5.993], ["Rh", 11.448, 6.936, 5.993], ["Si", 9.196, 7.894, 6.158], ["Si", 15.635, 8.101, 6.245], ["Si", 12.384, 2.895, 6.304], ["Si", 6.041, 2.824, 6.335], ["Rh", 8.34, 4.042, 6.374], ["Rh", 14.651, 3.906, 6.606], ["Si", 12.964, 10.582, 6.764], ["Rh", 10.83, 9.596, 6.773], ["Rh", 17.366, 9.755, 6.857], ["Si", 3.491, 5.556, 7.017], ["Si", 7.032, 10.363, 7.166], ["Si", 10.343, 5.156, 7.281], ["Rh", 14.02, 6.61, 7.35], ["Rh", 5.142, 0.7, 7.717], ["Si", 6.593, 4.806, 7.82], ["Rh", 14.618, 9.551, 7.975], ["Si", 12.365, 8.166, 7.993], ["Rh", 4.517, 3.476, 8.021], ["Si", 2.159, 2.119, 8.038], ["Si", 11.507, 2.102, 8.286], ["Rh", 9.578, 0.643, 8.351], ["Si", 8.789, 7.442, 8.405], ["Rh", 16.563, 7.517, 8.416], ["Rh", 7.29, 2.488, 8.422], ["Rh", 6.479, 6.928, 8.783], ["Si", 7.263, 0.134, 8.875], ["Rh", 18.654, 11.425, 8.902], ["Si", 13.71, 4.671, 8.914], ["Si", 9.926, 10.82, 8.952], ["Rh", 8.647, 5.069, 9.051], ["Si", 5.426, 9.072, 9.175], ["Si", 4.583, 5.493, 9.197], ["Rh", 7.851, 9.502, 9.317], ["Rh", 11.335, 4.298, 9.339], ["Si", 9.378, 2.762, 9.536], ["Rh", 10.562, 8.654, 9.603], ["Si", 14.632, 8.126, 9.791], ["Rh", 13.413, 2.385, 9.902], ["Si", 5.634, 2.118, 9.962], ["Rh", 3.339, 1.559, 9.981], ["Rh", 12.685, 6.76, 10.033], ["Si", 10.341, 6.295, 10.24], ["Si", 1.381, 0.144, 10.379], ["Si", 16.865, 10.984, 10.437], ["Rh", 15.335, 5.932, 10.447], ["Rh", 11.793, 11.222, 10.54], ["Si", 6.713, 5.526, 10.649], ["Rh", 14.535, 10.415, 10.709], ["Rh", 4.649, 4.103, 11.036], ["Si", 2.293, 3.609, 11.048], ["Si", 12.513, 8.956, 11.074], ["Rh", 16.652, 8.603, 11.153], ["Rh", 7.378, 3.286, 11.187], ["Si", 11.452, 2.844, 11.282], ["Si", 8.888, 8.294, 11.334], ["Rh", 6.552, 7.752, 11.553], ["Rh", 9.474, 1.463, 11.589], ["Si", 7.12, 0.914, 11.795], ["Rh", 12.151, 0.613, 11.827], ["Si", 4.54, 6.385, 11.932], ["Rh", 8.689, 5.892, 11.96], ["Si", 3.48, 0.198, 12.003], ["Si", 13.681, 5.601, 12.098], ["Rh", 11.353, 5.063, 12.23], ["Rh", 7.867, 10.305, 12.372], ["Si", 5.503, 9.782, 12.467], ["Rh", 10.561, 9.464, 12.589], ["Si", 9.36, 3.641, 12.622], ["Si", 14.669, 9.03, 12.7], ["Rh", 13.434, 3.232, 12.791], ["Si", 5.715, 2.906, 12.896], ["Rh", 3.357, 2.381, 13.011], ["Rh", 12.659, 7.644, 13.099], ["Si", 10.312, 7.111, 13.261], ["Rh", 15.36, 6.823, 13.358], ["Si", 1.349, 0.984, 13.382], ["Si", 6.713, 6.381, 13.488], ["Rh", 5.467, 0.542, 13.512], ["Si", 10.527, 0.279, 13.55], ["Rh", 14.55, 11.218, 13.674], ["Rh", 4.687, 4.984, 13.896], ["Si", 15.109, 4.446, 14.023], ["Rh", 7.391, 4.138, 14.09], ["Si", 12.534, 9.808, 14.128], ["Rh", 16.645, 9.396, 14.179], ["Si", 11.471, 3.711, 14.229], ["Si", 8.938, 9.119, 14.33], ["Rh", 6.573, 8.577, 14.444], ["Rh", 9.479, 2.309, 14.639], ["Si", 7.147, 1.737, 14.771], ["Rh", 12.166, 1.479, 14.851], ["Si", 4.573, 7.193, 14.854]], "upper_crystal": {"fills_the_heights_above_A": 14.914, "vectors_A": [[-12.7749, 0.0, 0.0], [-6.3697, -11.4965, 0.0], [4.7954, -2.6662, 0.7438]], "atoms_A": [["Si", 13.709, 6.441, 15.065], ["Si", 18.293, 9.772, 12.531], ["Si", 17.336, 7.168, 14.861], ["Si", 14.666, 9.044, 12.735], ["Rh", 16.637, 9.4, 14.239], ["Rh", 15.365, 6.813, 13.357], ["Rh", 19.336, 8.572, 14.47], ["Rh", 12.666, 7.641, 13.126]]}}, "run_times": ["r²SCAN relaxation of the bulk, in our DFT code (8 atoms): 8 s on one H100.", "r²SCAN relaxation of the two strained crystals, in our DFT code (8 atoms): 29 s on one H100.", "search for the boundary's low forms, on the learned potentials PET-MAD-XS and PET-MAD, 5 runs: 7,965 to 8,016 s each on 32 vCPUs (AMD EPYC, Intel Xeon).", "anneals by molecular dynamics, and relaxations with a learned potential, and not DFT, 3 runs (316 to 344 atoms): 645 to 778 s each on one shared H100.", "r²SCAN relaxation of a form of the boundary, in our DFT code, 17 runs (316 to 360 atoms): 16 to 28 s each on one H100.", "r²SCAN single points of the grains' perfect crystals, in our DFT code, 2 runs (8 atoms): 10 to 17 s each on one H100.", "r²SCAN single point of the bicrystal, in our DFT code, 2 runs (316 to 332 atoms): 67 to 78 s each on one H100.", "PBEsol relaxation of the bulk, in our DFT code (8 atoms): 14 s on one H100.", "PBEsol single point of the bicrystal, in our DFT code (316 atoms): 38 s on one H100.", "PBEsol single points of the grains' perfect crystals, in our DFT code (8 atoms): 12 s on one H100.", "RPBE relaxation of the bulk, in our DFT code (8 atoms): 15 s on one H100.", "RPBE single point of the bicrystal, in our DFT code (316 atoms): 49 s on one H100.", "RPBE single points of the grains' perfect crystals, in our DFT code (8 atoms): 13 s on one H100.", "r²SCAN transmission in our DFT code, 2 runs (484 to 492 atoms): 574 to 596 s each on one H100.", "PBEsol transmission in our DFT code (484 atoms): 454 s on one H100.", "LAK transmission in our DFT code (484 atoms): 928 s on one H100."]}